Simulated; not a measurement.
{"formula": "NH4(HF)7F", "space_group": "P2_1/c", "property": "effective masses", "method": {"name": "r²SCAN+rVV10 without spin–orbit coupling or phonons, as the bare bands' conductivity masses, averaged over each edge's carriers at 300 K", "program": "The DFT code and BoltzTraP2 26.3.1"}, "notes": ["A carrier's mass is the harmonic mean over directions.", "The distance to the next band is the least at one k-point, among the states within 0.1 eV of the edge.", "A density-of-states mass gives the effective density of states at 300 K, and can lie under the conductivity mass where a band isn't parabolic.", "Values are capped at 50 mₑ. A heavier mass is only rough, and the interpolation's noise can make it far too light.", "Coordinates of k are in the reciprocal axes of the conventional cell.", "The remaining notes are on the crystal's structure and ground state.", "In a crystal of molecules, the gap in r²SCAN+rVV10 was typically 35 to 45% narrower than by G₀W₀ in our tests."], "caution": "Some of these results are doubtful; see the notes after them.", "structure": {"cell": {"a": 6.743, "b": 7.462, "c": 13.818, "beta": 105.85}, "sites": [["N", "4e", 0.0903, 0.1107, 0.1648], ["H", "4e", 0.0193, 0.6634, 0.3047], ["H", "4e", 0.0446, 0.1736, 0.438], ["H", "4e", 0.0606, 0.522, 0.6495], ["H", "4e", 0.0895, 0.1759, 0.0996], ["H", "4e", 0.2041, 0.5789, 0.9346], ["H", "4e", 0.2321, 0.1243, 0.2148], ["H", "4e", 0.3149, 0.706, 0.2366], ["H", "4e", 0.3744, 0.0852, 0.8465], ["H", "4e", 0.3822, 0.6572, 0.5399], ["H", "4e", 0.4318, 0.0008, 0.6614], ["H", "4e", 0.4859, 0.1716, 0.5652], ["F", "4e", 0.0025, 0.2129, 0.9589], ["F", "4e", 0.0843, 0.5057, 0.8985], ["F", "4e", 0.2185, 0.7213, 0.7588], ["F", "4e", 0.2379, 0.1051, 0.8046], ["F", "4e", 0.3716, 0.6884, 0.9789], ["F", "4e", 0.3725, 0.1483, 0.6013], ["F", "4e", 0.4082, 0.5519, 0.5843], ["F", "4e", 0.4806, 0.6069, 0.2037]], "relaxed_in": "r²SCAN+rVV10", "starting_structure": "a calculated one from the Materials Project"}, "values": {"electron_mass_mₑ": 0.6, "electron_masses_by_direction_mₑ": {"at 7° from the normal to the bc plane": 0.59, "along b": 0.6, "at 7° from c": 0.61}, "electron_density_of_states_mass_mₑ": 0.6, "effective_density_of_conduction_states_at_300_K_per_cm3": 1.2e+19, "conduction_bottom_at": "Γ", "distance_to_the_next_conduction_band_eV": 0.63, "hole_mass_mₑ": "over 50", "hole_masses_by_direction_mₑ": {"at 10° from a": "over 50", "along b": "over 50", "at 10° from the normal to the ab plane": "over 50"}, "hole_density_of_states_mass_mₑ": 33, "effective_density_of_valence_states_at_300_K_per_cm3": 4.9e+21, "valence_top_at": "zone-boundary point k = (0.5, 0, 0)", "distance_to_the_next_valence_band_eV": 0.0}, "ground_state": {"method": "r²SCAN+rVV10", "program": "dft", "energy_above_hull_meV_per_atom": 1, "magnetic_order": "none"}, "notes_on_the_results": {"notes": ["The valence band comes within 0.02 eV of its top at Γ too.", "Holes, whose edge lies at the zone-boundary point k = (0.5, 0, 0): 82 mₑ at 10° from a, 84 along b and 230 at 10° from the normal to the ab plane, with a harmonic mean of 110. Their band comes within 0.02 eV of that edge at Γ, where the gap counts as direct. Their density-of-states mass, with all bands and valleys, is 33.5 mₑ. At the edge's own wavevector, the next band lies 0.01 eV lower. Among the states within 0.1 eV of the edge, that vertical distance falls to zero."], "on_the_method": {"known_error": "We have no test on crystals of molecules or on bands as narrow as its holes', whose masses depend strongly on the functional, and whose real carriers often hop as small polarons."}}, "run_times": {"this_property": ["r²SCAN+rVV10 single point with band energies, 7 runs (80 atoms, 16 k-points): from 11 s (bands at 1 k-point) to 2.6 min (bands at 320 k-points) on 16 vCPUs, summing to 7.1 min.", "BoltzTraP2, band interpolation and Boltzmann transport (80 atoms, 28 bands, 298 irreducible k-points): 18 s on 4 vCPUs (AMD EPYC).", "Together these used 1.9 vCPU-hours."]}}